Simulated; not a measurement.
{"formula": "EuCmO4", "space_group": "R-3m", "property": "band gap", "method": {"name": "HSE06, without phonons or spin–orbit coupling", "program": "dft"}, "notes": ["HSE06 exaggerates a metal's splitting of the spins, and can make a half-metal of one that really has no such gap, or no moments.", "The calculation keeps the crystal's symmetry, so it could miss a gap that needs orbitals or charges to order, or atoms to pair.", "The remaining notes are on the crystal's structure and ground state.", "Nearly all the compounds of Cm from which the hull is built are copies of like elements' compounds, so a missing competing phase is likelier than usual.", "r²SCAN puts Eu's filled 4f levels too high, which narrows the gap of a compound of divalent Eu or closes it, and its volume can be 5% too small. It also binds trivalent Eu too weakly, by about 0.6 eV for each Eu atom beyond its usual error, in our test against measurement.", "Without a U, r²SCAN can turn an insulating oxide or halide with moments into a metal.", "r²SCAN can choose the wrong magnetic order in a metal."], "caution": "Some of these results are doubtful; see the notes after them.", "structure": {"cell": {"a": 3.869, "c": 18.317}, "sites": [["Eu", "3a", 0, 0, 0], ["Cm", "3b", 0, 0, 0.5], ["O", "6c", 0, 0, 0.1297], ["O", "6c", 0, 0, 0.3796]], "relaxed_in": "r²SCAN", "starting_structure": "a guess, made by putting other elements into another crystal's structure, with its cell estimated from like compounds, by learned potentials and a fit to DFT's volumes"}, "values": {"band_gap_eV": 0.0, "gap_of_one_spin_eV": 5.98}, "ground_state": {"method": "r²SCAN", "program": "dft", "energy_above_hull_meV_per_atom": 28, "band_gap_eV": 0.0, "band_gap_with_spin_orbit_eV": 0.0, "magnetic_order": "ferromagnetic"}, "notes_on_the_results": {"notes": ["It is a half-metal in HSE06: the minority spin has a gap of 5.98 eV, with the Fermi level about 1.4 eV above the gap's lower edge.", "In r²SCAN it is a half-metal too.", "The remaining notes are on the crystal's structure and ground state.", "Its Eu has a moment of about 6 μB, which marks it as trivalent, or nearly so. The real trivalent ion has no moment in its ground state, since its orbital moment, which is left out here, cancels its spin. r²SCAN also puts its one empty majority-spin 4f level at or just above the Fermi level, which closes any real gap or makes it far too narrow."], "on_the_method": {"known_error": "In our tests HSE06 and r²SCAN disagreed on which magnets are half-metals, as on Co₂MnSi and Co₂FeSi, and we have no test of one spin's gap against measurement."}}, "run_times": {"this_property": ["HSE06 single point with band energies, 2 runs (6 atoms, 196 k-points, bands at 13 k-points, spin-polarised): 2.2 to 4.0 min each on 16 vCPUs.", "PBEsol+U single point, 3 runs (6 atoms, 32 k-points, spin-polarised): 5 to 8 s each on 4 vCPUs (Intel Xeon), summing to 19 s.", "PBEsol+U search for the lowest filling of the orbitals (6 atoms, 32 k-points, spin-polarised, light settings): 26 s on 4 vCPUs (Intel Xeon).", "Together these used 1.7 vCPU-hours."]}}